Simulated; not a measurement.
{"material": "P6₃/mmc Ta₄AlC₃(0001) on I4₁/amd Sn(110)", "family": "joints between two conductors", "design": {"substrate": "Sn", "film": "Ta4AlC3", "fit": 1}, "method": "One abrupt interface between two stoichiometric slabs in vacuum, at 0 K, with the film strained to the substrate. Indices are on the axes of each space group's standard setting. Each crystal was relaxed beforehand in r²SCAN+rVV10 in VASP. The learned potential PET-MAD ranked its faces and endings, and with D3 chose the arrangement, and but for magnetic metals and some other magnets set the film's thinning and inner displacements and each slab's far face, which DFT holds as they are. r²SCAN+rVV10 in our DFT code (PAW, 480 eV, dipole correction) relaxed up to 6 Å on each side of the interface, and the same atoms of each slab alone, for up to three pairs of endings. The values are those of the pair with the highest work of separation less the cost of its two cuts, which is the potential's less what the bare slabs gain in DFT.", "check_against_measurements": {"summary": "The works were compared with published values for 30 pairs. The 6 pairs of solid elements, whose values rest on estimated surface energies, were 0.27 J/m² off (root mean square), but the 24 of a metal on a carbide, nitride or boride, mostly measured as liquid drops and then raised by 28% (the median by which the solid metals' calculated surface energies exceed their liquids' measured surface tensions), were 1.3 J/m² too high on average, and their differences hardly beat predicting none (1.15 against 1.26 J/m²). The work functions of 41 faces, nearly all of elements, were 0.31 eV off, and 0.11 eV too low on average. Works between other compounds, and the distance, are unchecked. About a fifth of the library was added after this comparison: most of its magnets, ordered alloys and semimetals, every crystal of over 24 atoms, and those with Pr, Nd or a noble gas.", "properties": {"work of separation": {"bar": "missed, with an error in a change of 1.18 J/m², against a bar of 0.45 and 1.44 for predicting no change", "least_change_taken_as_resolved": "1.45 J/m²"}, "contact potential": {"bar": "missed, with an error in a change of 0.41 eV, against a bar of 0.30 and 0.82 for predicting no change", "least_change_taken_as_resolved": "0.45 eV"}}}, "warnings": ["Nothing tests how far the two crystals would react in time, or whether this interface could be grown. Other faces, endings or oxygen contents can give very different values."], "caution": "Some of these results are doubtful; see the notes after them.", "substrate": {"formula": "Sn", "space_group": "I4_1/amd", "lattice_lengths_A": [5.836, 5.836, 3.185], "face": "(110)", "cells_in_the_ending": 1, "outer_planes_before_relaxing": "Sn, Sn at 2.1 Å", "bare_work_function_eV": 4.51}, "film": {"formula": "Ta4AlC3", "space_group": "P6_3/mmc", "lattice_lengths_A": [3.118, 3.118, 24.13], "face": "(0001)", "cells_in_the_ending": 1, "outer_planes_before_relaxing": "Ta, C at 1.2 Å, Ta at 2.5 Å", "on_the_relaxed_bare_face": "each element's outermost atom lies at a depth of 0.0 Å for Ta, 1.1 Å for C and 9.6 Å for Al", "note": "The lattice lengths are the unstrained crystal's, and the bare levels the strained film's.", "bare_work_function_eV": 4.9}, "fit": "6 cells of Ta₄AlC₃(0001) on 4 of Sn(110), with [11-20] along [001], in 52.6 Å² and 72 atoms; the film is strained by +2.1% and +1.9% in the plane and −1.7% along its normal", "values": {"work_of_separation_J_per_m2": 3.03, "shortest_distance_across_A": 2.87, "contact_potential_eV": 0.39}, "standard_errors": {}, "definitions": {"work_of_separation_J_per_m2": "The energy to part the interface into two relaxed slabs, with the film still strained.", "shortest_distance_across_A": "The shortest distance between an atom of the substrate and one of the film.", "contact_potential_eV": "The film's work function less the substrate's, on the bare faces that join."}, "search": ["the learned potential PET-MAD, with D3's dispersion, relaxed 32 placings of 2 pairs of endings, and has a work of separation of 3.15 J/m² for this one", "Sn ends, before relaxing and in one cell of its face, in Sn, Sn at 2.1 Å", "Ta₄AlC₃ ends, before relaxing and in one cell of its face, in Ta, C at 1.2 Å, Ta at 2.5 Å"], "other_endings": ["in the same DFT with Ta₄AlC₃ ending in Al, Ta at 2.2 Å, which ranks 0.81 J/m² behind: contact potential −0.13 eV and work of separation 2.23 J/m², with a bare work function of 4.39 eV for Ta₄AlC₃ and Al–Sn nearest across (its joined cell's furthest atom, of Sn, moved 0.70 Å)"], "bonding": "shortest distance across 2.87 Å (Ta–Sn, the film's atom first); contacts within 1.17 times their covalent radii and 0.7 Å of both atoms' shortest: Ta–Sn 22.8 per nm² at 2.87–3.20 Å", "structure": {"cell_A": [[3.185, 0.0, 0.0], [0.0, 16.508, 0.0], [0.0, 0.0, 35.84]], "symbols": "Sn Sn Sn Sn Sn Sn Sn Sn Sn Sn Sn Sn Sn Sn Sn Sn Sn Sn Sn Sn Sn Sn Sn Sn Al Ta C Ta C Ta C Ta Al Ta C Ta C Ta C Ta Al Ta C Ta C Ta C Ta Al Ta C Ta C Ta C Ta Al Ta C Ta C Ta C Ta Al Ta C Ta C Ta C Ta", "substrate_atoms": 24, "positions_from_the_learned_potential_A": [[1.6, 8.26, 6.8], [0.81, 10.32, 8.79], [0.01, 8.26, 10.92], [2.74, 10.41, 12.95], [0.93, 8.37, 15.18], [0.78, 10.64, 17.07], [0.0, 12.39, 6.8], [2.4, 14.45, 8.79], [1.6, 12.39, 10.92], [1.19, 14.57, 12.97], [3.12, 12.59, 14.97], [2.4, 14.52, 17.13], [1.6, 0.01, 6.8], [0.81, 2.07, 8.79], [0.01, 0.0, 10.92], [2.93, 2.19, 12.9], [2.14, 0.12, 15.15], [2.29, 2.33, 17.09], [0.0, 4.13, 6.8], [2.4, 6.2, 8.79], [1.6, 4.13, 10.92], [1.2, 6.31, 12.95], [2.97, 4.36, 14.98], [0.68, 6.26, 17.14], [2.33, 7.18, 29.04], [0.74, 8.09, 26.88], [0.74, 6.25, 25.72], [2.33, 7.17, 24.45], [0.74, 8.08, 23.16], [0.73, 6.24, 21.85], [2.32, 7.17, 20.55], [0.72, 8.12, 19.43], [0.74, 4.42, 29.04], [2.33, 5.34, 26.88], [2.33, 3.5, 25.72], [0.74, 4.42, 24.45], [2.33, 5.34, 23.15], [2.32, 3.51, 21.87], [0.72, 4.41, 20.58], [2.31, 5.35, 19.43], [2.33, 1.67, 29.04], [0.74, 2.59, 26.88], [0.74, 0.75, 25.72], [2.33, 1.67, 24.45], [0.73, 2.58, 23.16], [0.74, 0.73, 21.87], [2.32, 1.67, 20.64], [0.73, 2.56, 19.49], [0.74, 15.43, 29.04], [2.33, 16.34, 26.88], [2.33, 14.51, 25.72], [0.74, 15.42, 24.45], [2.33, 16.33, 23.16], [2.34, 14.5, 21.84], [0.74, 15.42, 20.54], [2.33, 16.38, 19.43], [2.33, 12.68, 29.04], [0.74, 13.59, 26.88], [0.74, 11.76, 25.72], [2.33, 12.67, 24.45], [0.74, 13.6, 23.15], [0.74, 11.76, 21.86], [2.34, 12.67, 20.57], [0.75, 13.6, 19.42], [0.74, 9.93, 29.04], [2.33, 10.84, 26.88], [2.33, 9.01, 25.72], [0.74, 9.92, 24.45], [2.33, 10.84, 23.16], [2.33, 8.99, 21.87], [0.74, 9.92, 20.63], [2.33, 10.81, 19.48]], "relaxed_positions_A": [[1.6, 8.26, 6.8], [0.81, 10.32, 8.79], [0.01, 8.26, 10.92], [2.89, 10.48, 12.91], [0.78, 8.39, 15.15], [0.71, 10.49, 17.19], [0.0, 12.39, 6.8], [2.4, 14.45, 8.79], [1.6, 12.39, 10.92], [1.03, 14.5, 12.97], [3.31, 12.53, 15.05], [2.37, 14.54, 17.19], [1.6, 0.01, 6.8], [0.81, 2.07, 8.79], [0.01, 0.0, 10.92], [2.8, 2.19, 12.89], [2.13, 0.09, 15.1], [2.25, 2.2, 17.18], [0.0, 4.13, 6.8], [2.4, 6.2, 8.79], [1.6, 4.13, 10.92], [1.1, 6.24, 12.96], [2.9, 4.31, 14.98], [0.57, 6.3, 17.21], [2.28, 7.37, 29.18], [0.68, 8.29, 27.02], [0.68, 6.45, 25.86], [2.28, 7.36, 24.59], [0.68, 8.28, 23.28], [0.67, 6.45, 21.94], [2.27, 7.37, 20.66], [0.67, 8.31, 19.53], [0.69, 4.62, 29.18], [2.28, 5.53, 27.02], [2.28, 3.7, 25.86], [0.68, 4.61, 24.59], [2.27, 5.53, 23.28], [2.27, 3.7, 21.94], [0.66, 4.6, 20.68], [2.25, 5.54, 19.53], [2.28, 1.87, 29.18], [0.68, 2.78, 27.02], [0.68, 0.95, 25.86], [2.28, 1.86, 24.59], [0.68, 2.78, 23.28], [0.69, 0.93, 21.95], [2.27, 1.86, 20.72], [0.68, 2.75, 19.54], [0.69, 15.62, 29.18], [2.28, 16.54, 27.02], [2.28, 14.7, 25.86], [0.68, 15.62, 24.59], [2.28, 16.53, 23.28], [2.28, 14.71, 21.94], [0.69, 15.62, 20.66], [2.29, 16.56, 19.52], [2.28, 12.87, 29.18], [0.68, 13.79, 27.02], [0.68, 11.95, 25.86], [2.28, 12.87, 24.59], [0.69, 13.79, 23.28], [0.69, 11.96, 21.94], [2.29, 12.86, 20.68], [0.71, 13.79, 19.52], [0.69, 10.12, 29.18], [2.28, 11.04, 27.02], [2.28, 9.2, 25.86], [0.68, 10.12, 24.59], [2.28, 11.03, 23.28], [2.27, 9.18, 21.95], [0.69, 10.11, 20.72], [2.28, 11.01, 19.54]], "largest_force_eV_per_A": 0.053}, "notes_on_the_results": {"warnings": ["The joined cell has rearranged, moving an atom of Sn in Sn by 1.5 Å, and another search could end elsewhere.", "In the joined cell, through much of the slab of Sn, some distances between neighbours have changed by about 0.4 Å beyond any strain, so it may no longer have the structure that is named."]}, "run_times": ["structure search with the learned potential PET-MAD and D3 (72 atoms): 107 s on 16 vCPUs (AMD EPYC).", "r²SCAN+rVV10 relaxation of a slab in our DFT code, 5 runs (24 to 72 atoms): 50 to 745 s each on 16 vCPUs (AMD EPYC, Intel Xeon).", "r²SCAN+rVV10 single point of a slab in our DFT code, 5 runs (24 to 72 atoms): 25 to 177 s each on 16 vCPUs (AMD EPYC, Intel Xeon)."]}